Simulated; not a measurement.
{"formula": "GeS", "space_group": "R3m", "property": "relaxed structure and formation energy", "method": {"name": "r²SCAN+rVV10", "program": "dft", "known_error": "On layered crystals in our tests, it missed measured formation enthalpies by 0.08 eV per atom and volumes by 1.9% on average. Its competing phases and elements may have used any of our builds. Put on one zero, their energies agreed within 0.13 meV per atom in nine of ten, but about one magnetic run in fifty ended in another state."}, "notes": ["DFT took every step of the relaxation. No distortion of lower symmetry was looked for, except any that an order of spins or orbitals brings, so the crystal may be unstable against one.", "The hull is built from a list of measured and predicted phases of these elements, in the same method. Most of those were relaxed by a learned potential and then loosely by DFT, which in a few left the potential's cell as it was.", "The formation energy is relative to diamond Ge and orthorhombic S₈."], "caution": "Some of these results are doubtful; see the notes after them.", "structure": {"cell": {"a": 3.743, "c": 10.16}, "sites": [["Ge", "3a", 0, 0, 0], ["S", "3a", 0, 0, 0.4586]], "relaxed_in": "r²SCAN+rVV10", "before_relaxation": {"source": "a calculated one from the Alexandria database", "space_group": "R3m", "cell": {"a": 3.808, "c": 9.988}, "sites": [["Ge", "3a", 0, 0, 0], ["S", "3a", 0, 0, 0.4636]]}}, "values": {"formation_energy_eV_per_atom": -0.203, "energy_above_hull_meV_per_atom": 97, "cohesive_energy_eV_per_atom": 3.77, "band_gap_eV": 0.45, "gap_is_direct": false, "least_direct_gap_eV": 0.53, "density_g_per_cm3": 4.23, "volume_Å3_per_atom": 20.55, "magnetic_order": "none", "dimensions_of_bonding": 2, "is_polar": true, "nearest_neighbours_Å": {"Ge–S": 2.51}, "neighbours": {"Ge": "6 S (3 at 2.51 and 3 at 3.02 Å) [GeS₃ trigonal pyramid]", "S": "6 Ge (3 at 2.51 and 3 at 3.02 Å)"}, "shortest_distances_of_other_pairs_Å": {"Ge–Ge": 3.74}, "lowest_mixture_of_other_formulas": [{"formula": "GeS2", "space_group": "I-42d", "share_of_atoms": 0.75, "formation_energy_eV_per_atom": -0.399, "structure_is_from": "the Materials Project"}, {"formula": "Ge", "share_of_atoms": 0.25}], "energy_above_that_mixture_meV_per_atom": 97}, "measured": ["Measured on GeS (Pnma): band gap 1.6 eV.", "Measured on GeS (Pnma): band gap 1.8 eV (300 K).", "Measured on GeS (Pnma): band gap 1.65 eV.", "Measured on GeS (Pnma): cohesive energy 715 kJ/mol (heats of formation).", "Measured on GeS (amorphous): density 3.31 g/cm³ (red-brown form, specific gravity).", "Measured on GeS (amorphous): density 3.31 g/cm³ (freshly precipitated powder).", "Measured on GeS (amorphous): density 3.31 g/cm³.", "Measured on GeS (orthorhombic, Pnma): formation enthalpy -69 kJ/mol.", "Measured on GeS (orthorhombic, Pnma): formation enthalpy -69 kJ/mol, or -0.358 eV/atom.", "Measured on GeS (Pnma): smallest direct gap 1.6 eV (single crystal, room-temperature absorption).", "Measured on GeS (Pnma): smallest direct gap 1.59 eV (single crystal, 295 K, photoreflectance).", "Measured on GeS (Pnma): smallest direct gap 1.7 eV (single crystal, 20 K, photoreflectance).", "Measured on GeS (Pnma): volume 20.54 Å³/atom (diffraction).", "Measured on GeS (Pnma): volume 20.48 Å³/atom (diffraction)."], "notes_on_the_results": {"notes": ["With a gap as narrow as this crystal's, r²SCAN+rVV10 can put the wrong valley lowest, as it does in Ge.", "Through its 6 S, Ge shares edges with 12 Ge, and corners with 6 Ge (Ge–S–Ge 166°).", "The strongest bonds, judged by their lengths, form layers, and the shortest contact between those is Ge–S at 3.02 Å. The longer bonds between the layers would make it count as three-dimensional if all were about 0.1 Å shorter, so calling it layered says little about how firmly the layers hold.", "Started from a learned potential's guess instead, DFT relaxes the crystal into another form, which isn't clearly lower.", "Another structure of this formula, a measured one (COD 2107064) in space group Pnma, lies 77 meV per atom below the crystal. That structure has a formation energy of −0.280 eV per atom and 21.1 Å³ per atom, and is listed with 8 atoms in its primitive cell. On its own mesh of k-points, that structure's gap is 1.3 eV in r²SCAN+rVV10.", "The relaxed crystal is itself among the listed phases, one built by analogy with a form of GeTe.", "No moments survive from a start with parallel spins.", "The band gap is indirect, from a point near k = (0.06, 0, 1.43) to the zone-boundary point k = (0.5, 0, 0.5). The least direct gap lies at the zone-boundary point k = (0.5, 0, 0.5). Here k is in the reciprocal axes of the conventional cell.", "In r²SCAN+rVV10, a gap as narrow as this crystal's is often half the real one, or less."]}, "run_times": {"relaxation_and_ground_state": ["The learned potential PET-MAD, first guess at the structure, which DFT may not use (2 atoms): 12 s on 4 vCPUs (AMD EPYC).", "r²SCAN+rVV10 single point, 2 runs (2 atoms, spin-polarised): 7 s (196 k-points) and 7 s (6×6×6 k-mesh) on 4 vCPUs (Intel Xeon).", "r²SCAN+rVV10 relaxation, 6 runs (2 atoms): from 7 s (6×6×6 k-mesh, 4 steps) to 12 s (320 k-points, 7 steps) on 4 vCPUs (Intel Xeon), summing to 56 s.", "r²SCAN+rVV10 single point with band energies, 3 runs (2 atoms, 675 k-points): from 7 s (bands at 27 k-points) to 12 s (bands at 288 k-points) on 4 vCPUs (Intel Xeon), summing to 26 s.", "Together these used 7.2 vCPU-minutes."]}}